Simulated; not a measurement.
{"formula": "Y2HfS5", "space_group": "Cmcm", "property": "effective masses", "method": {"name": "r²SCAN+rVV10 without spin–orbit coupling or phonons, as the bare bands' conductivity masses, averaged over each edge's carriers at 300 K", "program": "The DFT code and BoltzTraP2 26.3.1", "known_error": "In our tests against HSE06 with spin–orbit coupling, r²SCAN's mean masses were 8% off for the electrons of 12 semiconductors and 13% off for the holes of nine, which were mostly too light."}, "notes": ["A carrier's mass is the harmonic mean over directions.", "The distance to the next band is the least at one k-point, among the states within 0.1 eV of the edge.", "Coordinates of k are in the reciprocal axes of the conventional cell.", "The remaining notes are on the crystal's structure and ground state.", "The gap in r²SCAN+rVV10 is typically 20 to 30% too narrow, by our tests."], "structure": {"cell": {"a": 5.177, "b": 12.996, "c": 12.648}, "sites": [["Y", "8f", 0, 0.1456, 0.0621], ["Hf", "4c", 0, 0.8082, 0.25], ["S", "4c", 0, 0.2659, 0.25], ["S", "8f", 0, 0.0493, 0.6231], ["S", "8f", 0, 0.31, 0.5842]], "relaxed_in": "r²SCAN+rVV10", "starting_structure": "a calculated one from the Alexandria database"}, "values": {"electron_mass_mₑ": 0.66, "electron_masses_by_direction_mₑ": {"along a": 0.46, "along b": 0.85, "along c": 0.86}, "electron_density_of_states_mass_mₑ": 1.0, "effective_density_of_conduction_states_at_300_K_per_cm3": 2.6e+19, "conduction_bottom_at": "near k = (0.14, 1, 0)", "distance_to_the_next_conduction_band_eV": 0.22, "hole_mass_mₑ": 0.75, "hole_masses_by_direction_mₑ": {"along c": 0.32, "along b": 1.4, "along a": 7.7}, "hole_density_of_states_mass_mₑ": 1.8, "effective_density_of_valence_states_at_300_K_per_cm3": 5.9e+19, "valence_top_at": "Γ", "distance_to_the_next_valence_band_eV": 0.56}, "ground_state": {"method": "r²SCAN+rVV10", "program": "dft", "energy_above_hull_meV_per_atom": 116, "magnetic_order": "none"}, "notes_on_the_results": {"notes": ["The remaining notes are on the crystal's structure and ground state.", "The crystal lies 116 meV per atom above another structure of this formula, a measured one (COD 2106527) in space group Pnma."]}, "run_times": {"this_property": ["r²SCAN+rVV10 single point with band energies, 6 runs (16 atoms, 24 k-points): from 8 s (bands at 34 k-points) to 24 s (bands at 320 k-points) on 16 vCPUs, summing to 1.8 min.", "r²SCAN+rVV10 single point with band energies (16 atoms, 24 k-points, bands at 1 k-point): 12 s on 4 vCPUs (Intel Xeon).", "BoltzTraP2, band interpolation and Boltzmann transport (16 atoms, 6 bands, 699 irreducible k-points): 15 s on 4 vCPUs (Intel Xeon).", "Together these used 30 vCPU-minutes."]}}